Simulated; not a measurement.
{"film": "amorphous InGaZnO₄ (cooled at 270 K/ps)", "defect": "a proton", "series": "Protons in whole cells of amorphous In–Ga–Zn oxides, from film to film", "method": "Plane-wave PAW DFT in our DFT code, at the one k-point (¼, ¼, ¼) and at the film's own fixed lattice. r²SCAN found the structures, with the middle of a smooth cutoff at 330 eV in the searches and then at 540 eV. HSE06, DD-PBE0 and HISS are single points at those structures, at 510 eV. DD-PBE0 has 1/ε∞ = 0.279 of exact exchange, by the film's calculated ε∞, and HISS is a double range-separated hybrid. An even number of electrons was relaxed without spin, and then tested for a lower magnetic state in r²SCAN, but not in the hybrids. \"HSE06, relaxed\" has each structure converged again in HSE06. The search alone was at the k-point (½, ½, ½). A site is named by the metals about its O in the perfect film. The proton was relaxed from three starts on every O, and from more on the lower ones, with no anneal of the film. The hydride was relaxed in holes throughout the cell, and again about the lowest. A minimum or a hop wasn't kept if its atoms that move over 0.5 Å are 20 or more, and form a chain across the cell, and so join their own images. A glass can relax for good when it's disturbed. So at low or limiting minima the defect was undone and the film relaxed, and any gain of over 0.05 eV was added back there, and at each minimum that is nearer to that film than to the first. That test can miss a gain, so a low site may still owe some of its depth to one. It can also find a gain that a form hadn't taken, which puts that form too high. H⁻ was also searched at a few single sites of the same cell, at (¼, ¼, ¼) and with its hops. The lowest of those forms count too where, after tests for a chain and for a gain, they lie clearly under the others in r²SCAN or in a hybrid's single point. At −1, H was also searched throughout the cell as a hydroxyl beside two electrons that metals trap, mostly by drawing two metals together as the O between them made way. That search was at (¼, ¼, ¼), and passed over any form whose undoing left the glass itself lower. Each such form has its own correction for images. It had no hops, so how fast it arises is unknown. The table's energies are r²SCAN single points at 540 eV on the search's structures. An O's lowest minimum may also be one that the search for hops came upon, and the low sites were searched hardest. The cell's lowest were relaxed again at 540 eV. A linear fit of ours, of the hybrids' energies to interatomic distances, then picked any further minima of charge +1 that a hybrid might put under the lowest, and up to three of those were converged too. One was passed over if it lay in another relaxed film, or if its own or a neighbour's undoing showed a gain in r²SCAN, or by that fit one of over half its depth in a hybrid. No value is the fit's. A formation energy has the Fermi level at the same method's conduction edge, with the atoms at rest, counts O from ½O₂ and H from ½H₂, and has Kumagai and Oba's correction for a charge's images, as the mean over the cell's converged structures at that charge. The level is the Fermi level at which the lowest forms that were found at the two charges tie, wherever they lie in the cell. It's counted from that edge, so one in the gap is negative. Lengths, charges and harmonic wavenumbers are r²SCAN's. In, Ga and Zn count as bonded to O within 2.65, 2.35 and 2.5 Å, and to H within 2.45, 2.2 and 2.25. A bond to O is broken or made if it passes that by 0.15 Å on both sides.", "film's_making": "The film is modelled by 8 cubic, periodic and stoichiometric cells of 168 atoms, with no surface and no hydrogen of their own. A learned potential cooled each from a melt, at 270 K/ps from 1,900 to 700 K, at no pressure. r²SCAN relaxed the cells to zero pressure, though a cube keeps a shear stress of about 1 GPa, and aged them: it put a vacancy (neutral, and +2) or a proton at each O, or a hydride beside each metal atom, relaxed, undid that and relaxed again, and kept any form that was over 0.04 eV lower with no O–O or metal–metal bond. A wider search can still find lower ones. A sputtered or ALD film isn't made so, and its structure may differ.", "known_errors": "In six cells of different compositions, r²SCAN's search for the proton went on with more starts at every O and about 70% more hops, which lowered the lowest site in one, by 0.06 eV. An anneal by a learned potential, of 32 ps at up to 900 K, then led to a deeper site in two, by 0.12 and 0.18 eV (9 and 15% of the long-range barrier), or in all six, by up to 0.5, if changes that span the cell count. None of those cells was of lowered density. Some of a site's depth in a hybrid may be a gain of the film's that r²SCAN lacks. The remaining tests were of defects at single sites in such films. Forms in five compositions were relaxed again in cells eight times as large, in r²SCAN at the lower cutoff and with no new search. Some bare vacancies then gave their electrons to the band, and fell by 0.4 to 1.5 eV (30% of r²SCAN's gap or more), so the small cell can hold forms that a film wouldn't. They were all three neutral ones whose filled level lay within 0.3 eV of the conduction edge, three of 13 from there to 0.7, and seven of nine at +1 within 0.6, but none of 13 deeper forms. With electrons kept at the defect, 39 levels moved by 0.05 eV (root mean square; 4% of that gap), and 81 formation energies by 0.06, but 20 others, in which more than five atoms move over 0.5 Å, by 0.18 (15%). At the same structures, 16 r²SCAN levels differed in VASP by 0.04 eV, and 40 formation energies by 0.07 (root mean squares; 3 and 5% of the gap). From each method's conduction edge, 29 levels lay on average 0.57 eV higher in r²SCAN than in the RPA with G₀W₀'s edge, and 0.40 higher in HSE06 (19 and 14% of G₀W₀'s gap). DD-PBE0's and HISS's differed from the RPA's by 2 and 5% of it (root mean squares), though their gaps are 17% wider. Those tests were made before the hydroxyl was searched at −1. With about twice the starts its energy stayed within 0.05 eV at 17 of 24 sites, fell at six, by up to 0.3 eV (about 25% of r²SCAN's gap), and rose at one, by 0.4. A site then also starts from the whole cell's other minima, which lowered about one in eight, by a median of 0.3 eV and up to 1.2. Others may be missed by as much. In cells eight times as large, 20 forms with two electrons trapped beside one H were relaxed again too. Five of the nine whose filled level lay over r²SCAN's conduction edge or within 0.3 eV of it gave them to the band, but none of 11 deeper ones. With their electrons kept, their levels moved by 0.05 eV (root mean square; 3% of r²SCAN's gap). With the hydroxyl, 13 r²SCAN levels differed in VASP by 0.02 eV (2% of the gap), and 11 lay on average 0.57 eV over the RPA's, HSE06's 0.36 over, DD-PBE0's 0.04 under and HISS's 0.06 over (19, 12, 1 and 2% of G₀W₀'s gap). The correction for images puts its whole charge at the H, which by a model of two point charges lowers its level by about 0.02 eV.", "lab_check": "We found no measured thermodynamic level or formation energy of this defect in an amorphous film, so those and their trends with composition are unchecked. r²SCAN and HSE06 make H a shallow donor in crystalline ZnO, In₂O₃ and β-Ga₂O₃, as H or muonium is observed to be, while DD-PBE0 and HISS put its (+1/−1) level 0.3 eV under β-Ga₂O₃'s conduction edge. In dense amorphous InGaZnO₄ each method makes the lowest H⁺ stabler than the lowest H⁻ up to the conduction edge, in all eight cells, and in HSE06 no neutral atom was stable at any of 58 sites, as measured carriers and muons imply. A hydroxyl beside two trapped electrons, which was searched after that check, is stabler than the cell's lowest H⁺ at the edge in one of them in DD-PBE0 and HISS, and in none in r²SCAN or HSE06. With no bar set, H⁻'s filled level there (at the 50 or so sites where it stood out from the valence band) was on average 27% shallower in HSE06 than a measured state that grows with H but may be OH's, and 3 to 6% deeper in HISS and DD-PBE0. Five of hydrogen's harmonic wavenumbers in crystalline ZnO and In₂O₃ were 5.3% from measured ones in r²SCAN (root mean square, with the stretches' anharmonicity taken out), which just misses our bar of 5%. HSE06's gap of amorphous InGaZnO₄ is 21% under measured ones, and DD-PBE0's and HISS's are 8 to 9% over.", "cell": {"name": "cell 5", "atoms": "In24 Ga24 Zn24 O96", "side_Å": 12.91, "film's_density_g/cm³": 5.75, "defects_per_cm³": "5e+20"}, "table_in_r²SCAN": {"columns": "the O and its metals; and at its lowest minimum, H's distances to that O and to the next in Å, the furthest move of an atom of the film in Å, and the energy. Energies are in eV, over the table's lowest.", "rows": ["72 Ga3 0.974 2.44 0.3 1.76", "73 InGaZn 1.020 1.56 0.6 0.61", "74 In2Ga 0.980 1.98 0.6 0.93", "75 Ga3 0.993 2.04 0.4 1.59", "76 InGa2 1.033 1.61 0.6 0.72", "77 InGaZn2 0.980 2.17 1.9 0.80", "78 In2Ga2 1.014 1.62 0.5 1.13", "79 GaZn2 0.974 2.24 0.5 0.64", "80 In2Ga 0.985 2.12 0.5 0.49", "81 In2GaZn 0.973 2.27 0.5 1.48", "82 In2GaZn 0.972 2.45 1.1 1.12", "83 GaZn2 0.995 1.69 1.5 0.08", "84 In2Zn 0.968 2.32 0.2 0.88", "85 GaZn3 0.979 1.99 1.4 0.58", "86 Ga3 0.997 1.74 0.5 1.28", "87 In3Ga 1.006 1.68 1.1 1.40", "88 InGaZn 0.974 2.02 1.1 0.06", "89 In2Ga2 1.005 1.66 1.5 1.01", "90 In2Ga2 1.024 1.51 1.2 0.22", "91 InGa2 0.990 1.74 0.9 0.62", "92 In2Zn2 0.973 2.48 1.1 0.35", "93 InGaZn 1.024 1.52 0.6 0.79", "94 InZn3 1.023 1.60 1.5 0.39", "95 Ga3 1.004 1.66 0.6 0.69", "96 GaZn3 0.983 1.77 0.9 0.19", "97 InGa2Zn 0.978 2.26 0.8 1.38", "98 Ga2Zn2 1.014 1.71 0.8 1.52", "99 In2GaZn 1.017 1.55 2.2 0.93", "100 In2Zn2 0.976 1.96 0.4 0.15", "101 In3Zn 0.990 1.81 1.3 0.56", "102 Ga2Zn 0.962 2.33 0.5 0.55", "103 In2GaZn 1.010 1.60 1.3 0.16", "104 InGaZn 0.989 1.89 0.2 0.84", "105 In2Zn 0.985 1.84 0.6 0.00", "106 In2Zn 0.983 1.92 0.7 0.29", "107 Ga2 0.985 1.80 1.5 0.41", "108 InGa2 0.974 1.94 0.6 0.67", "109 InGa2 0.978 2.11 0.5 1.11", "110 InGaZn 0.979 2.00 0.7 0.86", "111 GaZn3 0.978 2.10 0.8 0.26", "112 In2Ga2 0.996 1.61 0.9 0.94", "113 InGaZn 1.003 1.70 0.7 0.62", "114 GaZn3 0.972 2.29 1.3 0.31", "115 InGaZn2 0.968 2.12 2.4 0.38", "116 InGaZn 1.007 1.71 0.5 0.48", "117 InGa2Zn 1.012 1.59 0.4 1.11", "118 InGaZn 0.974 2.04 1.0 0.62", "119 Ga3 1.011 1.50 1.7 0.77", "120 In3Zn 1.003 1.64 0.8 0.52", "121 In2Ga 1.054 1.48 0.5 1.32", "122 InGa2 1.002 1.78 1.4 0.42", "123 In2Zn 0.974 2.38 0.5 0.54", "124 In2Ga 1.016 1.68 0.3 0.86", "125 InGa2Zn 1.009 1.63 1.4 0.20", "126 In2Ga 0.973 2.15 0.3 0.77", "127 InGa2Zn 1.047 1.47 0.8 0.84", "128 InGa2 1.003 1.81 0.5 1.14", "129 InGaZn2 1.014 1.59 1.3 0.59", "130 Zn3 0.984 2.06 0.9 0.27", "131 In2Zn 0.991 1.82 1.2 0.15", "132 InZn3 0.977 1.92 1.4 0.12", "133 In2Zn 0.978 2.00 0.6 0.96", "134 In2Zn 0.973 2.26 0.5 0.29", "135 InGa2Zn 0.982 1.95 0.5 2.14", "136 In3 1.022 1.66 0.4 0.53", "137 InGaZn2 1.013 1.59 1.0 0.95", "138 InGaZn 0.978 2.46 0.4 0.93", "139 InGaZn 0.978 2.05 0.5 0.53", "140 In2Zn2 1.027 1.57 0.7 0.87", "141 In2Zn2 0.983 1.86 1.0 0.81", "142 In3Ga 1.037 1.46 1.1 1.56", "143 InGaZn 0.991 1.83 0.4 0.65", "144 Ga3 1.000 1.64 0.8 0.75", "145 In2Ga 0.978 2.02 0.4 1.22", "146 In3 0.972 2.30 0.4 0.27", "147 In2Zn2 1.017 1.51 1.5 0.47", "148 In3Zn 0.982 2.00 0.5 1.18", "149 Ga2Zn 0.976 2.07 0.7 0.16", "150 InGaZn 0.970 2.47 0.2 1.07", "151 InGa2 1.028 1.55 1.3 0.63", "152 In3Ga 0.999 1.61 0.5 1.05", "153 In2Zn 0.978 2.19 0.8 0.31", "154 In2GaZn 0.988 1.99 0.5 1.34", "155 Zn4 1.027 1.46 1.3 0.57", "156 InGa2 0.980 1.95 0.6 0.72", "157 In3 0.991 1.75 0.4 0.48", "158 In2GaZn 0.969 2.09 0.7 0.53", "159 InGaZn2 0.971 2.39 0.8 1.22", "160 InGaZn2 1.031 1.49 1.0 0.06", "161 InGa2 0.992 1.78 0.8 0.56", "162 In2Zn2 0.980 1.91 0.6 0.45", "163 InGaZn 1.031 1.59 0.4 0.35", "164 In2Zn2 1.015 1.64 0.9 1.00", "165 In2GaZn 1.034 1.53 1.3 0.69", "166 InZn3 0.975 2.03 0.8 0.46", "167 InGaZn 0.990 2.00 2.0 0.91"], "mean_eV": 0.72, "standard_deviation_eV": 0.42, "mean_by_metals_eV": {"InZn3": "0.32 at 3 sites", "GaZn3": "0.34 at 4 sites", "In2Zn": "0.43 at 8 sites", "In3": "0.43 at 3 sites", "In2Zn2": "0.59 at 7 sites", "InGaZn": "0.67 at 14 sites", "InGaZn2": "0.67 at 6 sites", "InGa2": "0.73 at 9 sites", "In3Zn": "0.75 at 3 sites", "In2Ga2": "0.82 at 4 sites", "In2GaZn": "0.89 at 7 sites", "In2Ga": "0.93 at 6 sites", "InGa2Zn": "1.14 at 5 sites", "Ga3": "1.14 at 6 sites", "In3Ga": "1.34 at 3 sites"}}, "cell's_gap_eV": {"r²SCAN": 0.95, "HSE06": 2.08, "DD-PBE0": 3.06, "HISS": 2.93, "HSE06, relaxed": 2.19}, "lowest_at_charge_+1": [{"site": "O 105 (In2Zn)", "its_metals_in_the_perfect_film_(and_how_many_O_each_has)": "Zn at 1.94 Å (4 O), In at 2.05 Å (5 O), In at 2.07 Å (4 O)", "hydrogen_is": "a hydroxyl", "hydrogen": [{"nearest_O_Å": 0.985, "next_O_Å": 1.84, "between_those_O_Å": 2.76, "nearest_O's_metals": "Zn at 2.02 Å (4 O), In at 2.17 Å (5 O), In at 2.41 Å (6 O)", "Bader_charge_e": 0.6}], "H's_wavenumbers_cm⁻¹": [3340, 1087, 816], "film's_change": {"furthest_move": "In by 0.63 Å", "move_over_0.5_Å": "1 In", "bonds_made": "2 In–O"}, "atoms_within_3.5_Å_xyz": "H 0.00 0.00 0.00; O 0.59 0.18 -0.77; O -1.05 0.45 1.44; Zn 2.16 -1.07 -0.96; In 2.00 1.63 0.53; In -0.67 0.65 -2.48; Ga -2.57 0.52 0.40; O -2.07 1.39 -1.14; Zn -0.37 2.28 1.80; Zn 0.08 -2.81 0.95; O 3.00 -0.18 0.58; O 0.54 3.10 0.34; O 1.80 -2.63 0.08; O 0.75 -1.73 2.61; O -1.92 -2.29 1.38; In -1.21 -1.02 3.04; O -3.28 -0.94 -0.56", "formation_energy_eV": {"r²SCAN": -1.22, "HSE06": -1.01, "DD-PBE0": -0.6, "HISS": -0.67, "HSE06, relaxed": -0.96}}, {"site": "O 160 (InGaZn2)", "its_metals_in_the_perfect_film_(and_how_many_O_each_has)": "Ga at 1.95 Å (5 O), Zn at 2.02 Å (5 O), Zn at 2.04 Å (4 O), In at 2.25 Å (5 O)", "hydrogen_is": "a hydroxyl", "hydrogen": [{"nearest_O_Å": 1.031, "next_O_Å": 1.49, "between_those_O_Å": 2.51, "nearest_O's_metals": "Ga at 1.96 Å (5 O), Zn at 2.03 Å (5 O), Zn at 2.04 Å (4 O)", "Bader_charge_e": 0.62}], "H's_wavenumbers_cm⁻¹": [2454, 1277, 1147], "film's_change": {"furthest_move": "In by 0.98 Å", "move_over_0.5_Å": "2 In, 3 O, 1 Zn and 1 Ga", "bonds_broken": "2 In–O, 2 Ga–O and 1 Zn–O", "bonds_made": "1 In–O and 1 Zn–O"}, "atoms_within_3.5_Å_xyz": "H 0.00 0.00 0.00; O -0.53 0.45 -0.76; O 0.95 -0.54 1.01; Zn 0.74 2.01 -1.01; Ga -2.01 1.47 0.02; Zn -0.26 -0.57 -2.51; Ga 1.68 0.93 1.81; In -0.86 -1.13 2.29; O -2.06 0.51 1.67; O -0.57 -2.58 0.77; In 1.36 -2.40 -0.24; O -0.78 2.95 0.00; O 2.06 2.22 0.55; O 0.36 1.94 2.66; O 0.58 -2.30 -2.33; O 0.68 0.91 -3.22", "formation_energy_eV": {"r²SCAN": -1.16, "HSE06": -1.02, "DD-PBE0": -0.64, "HISS": -0.83, "HSE06, relaxed": -0.97}}, {"site": "O 132 (InZn3)", "its_metals_in_the_perfect_film_(and_how_many_O_each_has)": "Zn at 2.01 Å (4 O), Zn at 2.05 Å (4 O), Zn at 2.05 Å (4 O), In at 2.19 Å (6 O)", "hydrogen_is": "a hydroxyl", "hydrogen": [{"nearest_O_Å": 0.977, "next_O_Å": 1.92, "between_those_O_Å": 2.89, "nearest_O's_metals": "Zn at 2.09 Å (4 O), In at 2.28 Å (6 O), In at 2.51 Å (6 O)", "Bader_charge_e": 0.59}], "H's_wavenumbers_cm⁻¹": [3519, 1037, 768], "film's_change": {"furthest_move": "Zn by 1.42 Å", "move_over_0.5_Å": "3 Zn, 1 In and 1 O", "bonds_broken": "1 Ga–O and 4 Zn–O", "bonds_made": "1 In–O and 2 Zn–O"}, "atoms_within_3.5_Å_xyz": "H 0.00 0.00 0.00; O -0.88 -0.39 -0.19; O 1.57 0.88 0.69; Zn -0.30 -2.40 -0.32; Zn 0.39 2.49 0.72; In -2.14 0.20 1.62; Ga 2.80 0.73 -0.73; In -1.21 -0.64 -2.67; O 1.96 0.32 -2.29; O 0.34 -2.05 -2.26; O 0.96 -2.77 1.06; O -1.09 2.26 1.88; O -0.60 -0.03 3.21; Zn 2.60 -1.88 1.02", "formation_energy_eV": {"r²SCAN": -1.1, "HSE06": -0.78, "DD-PBE0": -0.37, "HISS": -0.42, "HSE06, relaxed": -0.74}}], "lowest_H⁻_at_charge_−1,_from_163_starts": [{"hydrogen_is": "H on metal", "hydrogen": [{"nearest_O_Å": 2.584, "its_metals": "Zn at 1.64 Å (3 O), In at 2.06 Å (5 O)", "Bader_charge_e": -0.48}], "H's_wavenumbers_cm⁻¹": [1523, 839, 622], "film's_change": {"furthest_move": "O by 1.24 Å", "move_over_0.5_Å": "2 O, 2 Zn, 1 Ga and 1 In", "bonds_broken": "1 In–O, 1 Ga–O and 2 Zn–O", "bonds_made": "1 Zn–O"}, "atoms_within_3.5_Å_xyz": "H 0.00 0.00 0.00; Zn 0.68 -0.46 1.42; In 0.18 -0.61 -1.95; Ga -0.68 2.13 -0.72; O -2.15 1.43 0.17; O 2.27 -0.28 -1.28; O -0.44 1.40 -2.37; O -1.97 -0.95 -1.77; O 2.43 0.75 1.34; Ga 2.46 1.45 -0.63; O 1.08 2.69 -0.43; Ga -2.10 -2.11 -0.38; O -0.97 -2.72 0.95; O -0.38 -0.75 2.94; O 1.83 -2.09 1.43; O 0.44 -2.71 -1.71", "formation_energy_eV": {"r²SCAN": 0.39, "HSE06": 0.2, "DD-PBE0": -0.25, "HISS": -0.3, "HSE06, relaxed": 0.15}, "notes": ["It came from the search at a single site, whose runs are in that one's record."]}, {"hydrogen_is": "H on metal", "hydrogen": [{"nearest_O_Å": 2.628, "its_metals": "Zn at 1.61 Å (3 O), In at 2.08 Å (5 O)", "Bader_charge_e": -0.46}], "H's_wavenumbers_cm⁻¹": [1571, 795, 658], "film's_change": {"furthest_move": "Zn by 1.19 Å", "move_over_0.5_Å": "1 Zn", "bonds_broken": "2 Zn–O", "bonds_made": "1 Zn–O"}, "atoms_within_3.5_Å_xyz": "H 0.00 0.00 0.00; Zn 0.34 -0.87 1.32; In 0.20 -0.51 -2.00; Ga -0.67 2.25 -0.76; O -2.09 1.57 0.22; O 2.27 -0.14 -1.32; O -1.96 -0.86 -1.84; O -0.46 1.49 -2.40; O 2.49 0.89 1.32; Ga 2.48 1.54 -0.53; O -0.93 -2.73 0.73; Ga -2.11 -2.10 -0.54; O 1.10 2.79 -0.50; O 1.84 -2.07 1.40; O -0.86 -1.18 2.74; O 0.49 -2.62 -1.77", "formation_energy_eV": {"r²SCAN": 0.45, "HSE06": 0.25, "DD-PBE0": -0.2, "HISS": -0.28, "HSE06, relaxed": 0.21}}, {"hydrogen_is": "H on metal", "hydrogen": [{"nearest_O_Å": 2.674, "its_metals": "Zn at 1.71 Å (3 O), In at 1.94 Å (5 O)", "Bader_charge_e": -0.46}], "H's_wavenumbers_cm⁻¹": [1374, 1000, 628], "film's_change": {"furthest_move": "O by 1.09 Å", "move_over_0.5_Å": "1 O", "bonds_broken": "1 Zn–O", "bonds_made": "1 Zn–O"}, "atoms_within_3.5_Å_xyz": "H 0.00 0.00 0.00; Zn -1.51 -0.79 -0.12; In 0.86 0.38 1.69; O -1.11 -1.50 -1.91; O -1.12 0.44 2.47; O -1.28 2.46 -0.38; O 1.23 -1.71 1.88; Ga 0.20 -0.62 -2.85; O 2.86 0.66 0.67; In -2.26 1.64 1.27; O 1.38 2.68 -0.91; O -1.95 -2.23 1.07; O -3.16 0.24 0.05; O 1.96 -0.09 -2.55; O 0.52 2.60 1.83; O -0.46 1.08 -3.18; Ga 0.13 3.44 0.29", "formation_energy_eV": {"r²SCAN": 0.66, "HSE06": 0.55, "DD-PBE0": 0.14, "HISS": 0.21, "HSE06, relaxed": 0.5}}], "level_(+1/−1)_with_H⁻_alone_at_−1,_from_the_conduction_edge_eV": {"r²SCAN": 0.81, "HSE06": 0.61, "DD-PBE0": 0.2, "HISS": 0.27, "HSE06, relaxed": 0.56}, "methods_agree_on_its_sign": true, "lowest_hydroxyls_beside_two_trapped_electrons_at_charge_−1,_from_396_starts": [{"hydrogen_is": "a hydroxyl", "hydrogen": [{"nearest_O_Å": 0.977, "next_O_Å": 2.14, "between_those_O_Å": 3.04, "nearest_O's_metals": "In at 2.15 Å (5 O), Zn at 2.27 Å (5 O), In at 2.28 Å (5 O)", "Bader_charge_e": 0.6}], "trapped_electrons": {"of_the_highest_filled_level": "In with 3 O has 24% (and gains 0.81 e), Zn with 3 O has 17% (and gains 0.37 e)", "closest_of_those_metals": "In–Zn at 2.51 Å, against 3.31 in the perfect film"}, "H's_wavenumbers_cm⁻¹": [3537, 1048, 684], "film's_change": {"furthest_move": "O by 2.06 Å", "move_over_0.5_Å": "4 O, 2 Zn and 1 In", "bonds_broken": "2 In–O, 1 Ga–O and 3 Zn–O", "bonds_made": "3 In–O and 3 Zn–O"}, "atoms_within_3.5_Å_xyz": "H 0.00 0.00 0.00; O 0.30 0.93 0.09; O -0.45 -1.75 -1.14; O -1.44 -0.80 1.41; Zn -0.49 1.00 2.23; Zn 1.17 -2.24 -0.06; In -1.15 2.02 -1.05; O 2.60 -0.95 -0.09; In 2.56 1.06 -0.20; Zn -2.17 -1.90 -0.18; O -2.10 0.64 -2.21; Zn -1.28 -0.99 -2.74; O 1.05 0.34 3.13; O -3.09 1.55 0.36", "formation_energy_eV": {"r²SCAN": -0.81, "HSE06": -1.07, "DD-PBE0": -1.52, "HISS": -1.56, "HSE06, relaxed": -1.1}, "notes": ["The film doesn't go back once this form is undone, but in r²SCAN stays 0.66 eV over where it began, which could hide a gain of its own."]}], "that_level_with_the_lower_of_H⁻_and_a_hydroxyl_beside_two_trapped_electrons_eV": {"r²SCAN": 0.21, "HSE06": -0.02, "DD-PBE0": -0.44, "HISS": -0.36, "HSE06, relaxed": -0.07}, "methods_agree_on_that_one's_sign": false, "notes": ["The defect was undone at 78 minima of charge +1, and the film gained under 0.05 eV at each."], "run_times": ["rough r²SCAN relaxations of a search, in our DFT code, 181 runs (168 to 169 atoms): 155 to 2,801 s each on 4 vCPUs (AMD EPYC, Intel Xeon).", "r²SCAN single points at the search's sites, with the search for lower states, in our DFT code, 4 runs (169 atoms): 86 to 108 s each on one H200.", "r²SCAN single points at the search's sites, with the search for lower states, in our DFT code (169 atoms): 13 s on one H100.", "r²SCAN relaxation and single point, in our DFT code, 9 runs (169 atoms): 13 to 23 s each on one H200.", "single points in HSE06, DD-PBE0, HISS, with the search for lower states, in our DFT code, 20 runs (168 to 169 atoms): 37 to 61 s each on one H200.", "HSE06 relaxation and single point, in our DFT code, 10 runs (168 to 169 atoms): 22 to 34 s each on one H200.", "r²SCAN relaxation and single point, in our DFT code, 3 runs (168 to 169 atoms): 245 to 392 s each on 8 vCPUs (AMD EPYC, Intel Xeon).", "rough r²SCAN relaxations of a search, in our DFT code (168 atoms): 64 s on 8 vCPUs (AMD EPYC).", "single points in r²SCAN, HSE06, DD-PBE0, HISS, with the search for lower states, in our DFT code (168 atoms): 119 s on one H200.", "single points in HSE06, with the search for lower states, in our DFT code (168 atoms): 36 s on one H200.", "the whole cell's rough r²SCAN force constants, by finite differences, in our DFT code, 8 runs (169 atoms): 133 to 186 s each on one H100.", "the whole cell's rough r²SCAN force constants, by finite differences, in our DFT code, 17 runs (169 atoms): 118 to 171 s each on one H200.", "r²SCAN saddle search and single point, in our DFT code, 10 runs (169 atoms): 13 to 23 s each on one H200.", "HSE06 saddle search and single point, in our DFT code, 11 runs (169 atoms): 28 to 77 s each on one H200.", "r²SCAN saddle search and single point, in our DFT code (169 atoms): 16 s on one H100.", "single points in HSE06, DD-PBE0, HISS, with the search for lower states, in our DFT code, 9 runs (169 atoms): 39 to 54 s each on one H100.", "the molecule H₂ in each method, in our DFT code (2 atoms): 52 s on one H200.", "r²SCAN saddle search and single point, in our DFT code, 7 runs (169 atoms): 212 to 442 s each on 8 vCPUs (AMD EPYC, Intel Xeon).", "HSE06 saddle search and single point, in our DFT code, 7 runs (169 atoms): 31 to 35 s each on one H100.", "r²SCAN force constants by finite differences, in our DFT code, 9 runs (169 atoms): 12 to 24 s each on one H200.", "HSE06 relaxation and single point, in our DFT code (169 atoms): 25 s on one H100.", "r²SCAN force constants by finite differences, in our DFT code (169 atoms): 708 s on 8 vCPUs (Intel Xeon)."]}